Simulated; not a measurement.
{"formula": "Mg4HfAu5", "space_group": "P4/mmm", "property": "magnetic ground state among collinear orders", "method": {"name": "r²SCAN", "program": "dft", "known_error": "On metals with no moment on V to Ni or in an f shell in our tests, it told rightly whether a magnet has a net moment or is an antiferromagnet in 4 of 7, gave moments to 7 of 18 that have no magnetic order, and made weak magnets' moments several times too large. Its competing phases and elements may have used any of our builds. Put on one zero, their energies agreed within 0.13 meV per atom in nine of ten, but about one magnetic run in fifty ended in another state."}, "notes": ["The moments are spins alone, and a site's is that within a sphere whose radius is about 0.4 of its atom's shortest bond.", "The values with spin–orbit coupling rest on a further run, with no atom moved and the spins started along c. All the others leave it out.", "The polarisation is averaged over about 0.1 eV.", "r²SCAN can give a metal moments that are too large, or that the real one lacks, and can choose the wrong order."], "caution": "Some of these results are doubtful; see the notes after them.", "structure": {"cell": {"a": 3.237, "c": 17.048}, "sites": [["Mg", "2g", 0, 0, 0.2075], ["Mg", "2g", 0, 0, 0.4027], ["Hf", "1a", 0, 0, 0], ["Au", "1d", 0.5, 0.5, 0.5], ["Au", "2h", 0.5, 0.5, 0.1065], ["Au", "2h", 0.5, 0.5, 0.3053]], "relaxed_in": "r²SCAN", "starting_structure": "a calculated one from the Alexandria database"}, "values": {"magnetic_order": "ferromagnetic", "kind_of_order_is_decided_in_this_method": false, "net_moment_μB_per_formula_unit": 0.51, "magnetisation_T": 0.033, "site_moments_μB": {"Hf": 0.3}, "spin_polarisation_at_fermi_level_percent": 12, "with_spin_orbit": {"sizes_of_spin_moments_μB": {"Hf": 0.3}, "net_spin_moment_μB_per_formula_unit": 0.54}, "without_it_on_the_same_k_points": {"sizes_of_spin_moments_μB": {"Hf": 0.32}, "net_spin_moment_μB_per_formula_unit": 0.57}, "list_of_orders": [{"order": "spins opposed in none of the Hf–Hf pairs at 3.24 Å and all at 17.01 Å", "energy_meV_per_magnetic_atom": -1.8}, {"order": "parallel spins", "energy_meV_per_magnetic_atom": 0}, {"order": "spins opposed in none of the Hf–Hf pairs at 3.24 Å and half at 17.01 Å", "energy_meV_per_magnetic_atom": 1.0}, {"order": "spins opposed in 1/4 of the Hf–Hf pairs at 3.24 Å and none at 17.01 Å", "energy_meV_per_magnetic_atom": 12.0}]}, "ground_state": {"method": "r²SCAN", "program": "dft", "energy_above_hull_meV_per_atom": 19}, "notes_on_the_results": {"notes": ["By their coarse meshes of k-points, the list's energies can be several meV off.", "The magnetic order is undecided, since the lowest states are too close to rank with confidence. One of them has opposed spins and no net moment, and the values are for another.", "No state is clearly lower than this one, of those found from nine collinear starts. The list's distances and energies, per Hf, are from rougher runs with fewer k-points, on the structure relaxed from parallel spins. With the two compared states relaxed and with the full k-points, the best other state lies 0.2 meV per Hf lower. That is so slight that parallel spins are shown by convention. The list leaves out further states, from +22 up."]}}